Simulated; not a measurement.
{"formula": "Ca9Sn3N2", "space_group": "P-3m1", "property": "orbital make-up of the electronic states", "method": {"name": "r²SCAN, with Löwdin's projections of the states", "program": "our DFT code", "known_error": "In our tests on 61 crystals, our DFT code and VASP agreed within 0.05 eV on a centre and 1 point on a share nine times in ten, but another choice of orbitals often changes a share by 10 to 60% of itself, and typically moves a centre by 0.1 eV, or by 0.3 for an early metal's d and 0.7 for a metal's p."}, "notes": ["Our DFT code projects the states on free atoms' orbitals, made orthogonal by Löwdin's method, and our own script averages over energy, so counts and shares are approximate.", "A shell's centre is the mean energy of the middle 80% of its filled states, over all its element's atoms, and its marks are the means around their 10% and 90% points. Its count includes its share of the bonds, so a formally empty shell has one too.", "What a shell has below the lowest energy that is counted, as in the 2s bands of N, O and F, is left out, so its count can be short.", "Energies are from the Fermi level, and states are counted down to −12 eV, or −17 for Sn 5s. A shell may have gaps between its marks, so its centre is a mean and needn't be a level. Weight in a distant band can pull a mark far out, and the centre too.", "Densities of states are of both spins, and are converged to about 5%, except beside narrow peaks and in dips. Those at the Fermi level are averaged over about 0.1 eV, so beside a steep edge they take in its tail.", "The rest of the states lies in shells that aren't named, such as most elements' outer s, or in no orbital, as between the atoms. Most metals' empty p shells aren't projected on, so their neighbours' counts and shares take in part of that weight.", "The empty d shell of Ca is projected on for the shares, and not for the counts.", "The d shell of Ca is wide enough to take in part of the neighbours' states, so its weight at the Fermi level can be too high.", "These states are calculated without spin–orbit coupling, which would split Sn 5p.", "The remaining notes are on the crystal's structure and ground state.", "r²SCAN can give a metal moments that are too large, or that the real one lacks, and can choose the wrong order."], "values": {"filled_shells": {"Sn 5s": {"electrons_per_atom": 1.7, "centre_eV": -6.41, "lower_mark_eV": -6.8, "upper_mark_eV": -5.0}, "Sn 5p": {"electrons_per_atom": 4.3, "centre_eV": -0.88, "lower_mark_eV": -2.2, "upper_mark_eV": -0.2}, "N 2p": {"electrons_per_atom": 4.9, "centre_eV": -1.92, "lower_mark_eV": -2.6, "upper_mark_eV": -1.1}}, "states_at_the_fermi_level_per_eV_per_atom": 0.47, "mean_states_per_eV_per_atom_in_ranges_from_the_fermi_level": {"−1.5 to 0 eV": 0.79, "−0.3 to 0 eV": 0.94, "0 to 0.3 eV": 0.23, "0 to 1.5 eV": 0.1}, "shares_at_the_fermi_level_percent": {"Sn 5p": 57, "Ca 3d": 36, "N 2p": 2, "the rest": 5}, "states_at_the_fermi_level_per_eV_per_atom_of_its_element": {"Ca 3d": 0.26, "Sn 5s": 0.005, "Sn 5p": 1.26, "N 2p": 0.059}}, "structure": {"cell": {"a": 6.966, "c": 8.562}, "sites": [["Ca", "3e", 0.5, 0, 0], ["Ca", "6i", 0.1751, 0.8249, 0.3203], ["Sn", "1a", 0, 0, 0], ["Sn", "2d", "1/3", "2/3", 0.661], ["N", "2d", "1/3", "2/3", 0.1667]], "relaxed_in": "r²SCAN", "starting_structure": "a calculated one from the Alexandria database"}, "ground_state": {"method": "r²SCAN", "program": "our DFT code", "energy_above_hull_meV_per_atom": 0, "magnetic_order": "ferromagnetic"}, "notes_on_the_results": {"notes": ["Within 1.5 eV of the Fermi level the density of states, per eV and atom and averaged over about 0.1 eV, is highest (1.05) at −0.20 eV. It stays above half of that from −1.48 to −0.03 eV. Unaveraged, it is under 0.002, as in a gap or a very light band, from about +0.43 to +0.83 eV."]}, "run_times": {"this_property": ["Our DFT code, r²SCAN single point with density of states, 2 runs (14 atoms, 144 k-points, 968-point k-mesh for the density of states, spin-polarised): 57 to 58 s each on 16 vCPUs (AMD EPYC).", "Of these, the runs added for the analysis of the shells (methods run: r²SCAN) used 15 vCPU-minutes.", "Of these, the runs added for the analysis of the Fermi level (methods run: r²SCAN) used 15 vCPU-minutes.", "A calculation may also rest on runs that weren't added for it."]}}